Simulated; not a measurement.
{"formula": "La2RuPd", "space_group": "Amm2", "property": "orbital make-up of the electronic states", "method": {"name": "r²SCAN, with Löwdin's projections of the states", "program": "our DFT code", "known_error": "In our tests on 61 crystals, our DFT code and VASP agreed within 0.05 eV on a centre and 1 point on a share nine times in ten, but another choice of orbitals often changes a share by 10 to 60% of itself, and typically moves a centre by 0.1 eV, or by 0.3 for an early metal's d and 0.7 for a metal's p."}, "notes": ["Our DFT code projects the states on free atoms' orbitals, made orthogonal by Löwdin's method, and our own script averages over energy, so counts and shares are approximate.", "A shell's centre is the mean energy of the middle 80% of its filled states, over all its element's atoms, and its marks are the means around their 10% and 90% points. Its count includes its share of the bonds, so a formally empty shell has one too.", "Energies are from the Fermi level, and states are counted down to −12 eV, or −17 for La 5d. A shell may have gaps between its marks, so its centre is a mean and needn't be a level. Weight in a distant band can pull a mark far out, and the centre too.", "Densities of states are of both spins, and are converged to about 5%, except beside narrow peaks and in dips. Those at the Fermi level are averaged over about 0.1 eV, so beside a steep edge they take in its tail.", "The rest of the states lies in shells that aren't named, such as most elements' outer s, or in no orbital, as between the atoms. Most metals' empty p shells aren't projected on, so their neighbours' counts and shares take in part of that weight.", "The d shell of La is wide enough to take in part of the neighbours' states, so its weight in the filled states and at the Fermi level can be too high.", "The f shell of La is empty in the free atom, so its count is mixed in from other states, and its weight in the filled states and at the Fermi level depends much on the projection."], "structure": {"cell": {"a": 4.566, "b": 4.149, "c": 10.312}, "sites": [["La", "2a", 0, 0, 0], ["La", "2b", 0.5, 0, 0.2947], ["Ru", "2a", 0, 0, 0.7718], ["Pd", "2b", 0.5, 0, 0.586]], "relaxed_in": "r²SCAN", "starting_structure": "a calculated one from the Open Quantum Materials Database"}, "values": {"filled_shells": {"La 5d": {"electrons_per_atom": 2.1, "centre_eV": -2.13, "lower_mark_eV": -3.7, "upper_mark_eV": -0.5}, "La 4f": {"electrons_per_atom": 0.2, "centre_eV": -1.82, "lower_mark_eV": -3.3, "upper_mark_eV": -0.6}, "Ru 4d": {"electrons_per_atom": 7.4, "centre_eV": -1.82, "lower_mark_eV": -3.2, "upper_mark_eV": -0.9}, "Pd 4d": {"electrons_per_atom": 9.2, "centre_eV": -3.28, "lower_mark_eV": -3.7, "upper_mark_eV": -2.1}}, "states_at_the_fermi_level_per_eV_per_atom": 0.43, "mean_states_per_eV_per_atom_in_ranges_from_the_fermi_level": {"−1.5 to 0 eV": 0.85, "−0.3 to 0 eV": 0.42, "0 to 0.3 eV": 0.51, "0 to 1.5 eV": 0.72}, "shares_at_the_fermi_level_percent": {"La 5d": 55, "Ru 4d": 16, "La 4f": 5, "Pd 4d": 4, "the rest": 20}, "states_at_the_fermi_level_per_eV_per_atom_of_its_element": {"La 5d": 0.47, "La 4f": 0.04, "Ru 4d": 0.28, "Pd 4d": 0.074}}, "ground_state": {"method": "r²SCAN", "program": "our DFT code", "energy_above_hull_meV_per_atom": 28, "magnetic_order": "none"}, "notes_on_the_results": {"notes": ["Within 1.5 eV of the Fermi level the density of states, per eV and atom and averaged over about 0.1 eV, is highest (1.39) at the lower end of that range. Within 1.5 eV of the Fermi level it is lowest (0.40) at −0.10 eV."]}, "run_times": {"this_property": ["Our DFT code, r²SCAN single point with density of states (4 atoms, 648 k-points, 4,335-point k-mesh for the density of states): 25 s on 16 vCPUs (AMD EPYC)."]}}